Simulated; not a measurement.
{"formula": "Y2Ag", "space_group": "Cmcm", "property": "relaxed structure and formation energy", "method": {"name": "r²SCAN", "program": "dft", "known_error": "On alloys and other crystals with few anions or none in our tests, it missed measured formation enthalpies by 0.05 eV per atom and volumes by 1.5% on average. Its competing phases and elements may have used any of our builds. Put on one zero, their energies agreed within 0.13 meV per atom in nine of ten, but about one magnetic run in fifty ended in another state."}, "notes": ["A learned potential took the relaxation's first steps, and DFT finished it. No distortion of lower symmetry was looked for, except any that an order of spins or orbitals brings, so the crystal may be unstable against one.", "The hull is built from a list of measured and predicted phases of these elements, in the same method. Most of those were relaxed by a learned potential and then loosely by DFT, which in a few left the potential's cell as it was.", "In our tests the cohesive energies of 22 transition metals missed by 0.4 eV per atom on average, and a compound carries its elements' errors in proportion.", "The states at the Fermi level are averaged over about 0.1 eV.", "A label such as Y1 counts that element's sites, in the structure's order.", "The formation energy is relative to hcp Y (ferromagnetic in r²SCAN, unlike the real metal; the moments lower that metal by about 40 meV per Y atom) and fcc Ag."], "structure": {"cell": {"a": 3.657, "b": 16.599, "c": 5.302}, "sites": [["Y", "4c", 0, 0.0796, 0.25], ["Y", "4c", 0, 0.7791, 0.25], ["Ag", "4c", 0, 0.4256, 0.25]], "relaxed_in": "r²SCAN", "before_relaxation": {"source": "a calculated one from the Alexandria database", "space_group": "Cmcm", "cell": {"a": 3.681, "b": 16.606, "c": 5.302}, "sites": [["Y", "4c", 0, 0.0803, 0.25], ["Y", "4c", 0, 0.7776, 0.25], ["Ag", "4c", 0, 0.4253, 0.25]]}}, "values": {"formation_energy_eV_per_atom": -0.183, "energy_above_hull_meV_per_atom": 38, "cohesive_energy_eV_per_atom": 3.89, "band_gap_eV": 0.0, "states_at_fermi_level_per_eV_per_atom": 0.9, "unenhanced_sommerfeld_coefficient_mJ_per_K2_per_mol_of_atoms": 2.13, "density_g_per_cm3": 5.9, "volume_Å3_per_atom": 26.82, "magnetic_order": "none", "dimensions_of_bonding": 3, "is_polar": false, "nearest_neighbours_Å": {"Y–Ag": 3.04}, "neighbours": {"Y1": "6 Ag (2 at 3.14 and 4 at 3.22 Å) and 8 Y at 3.54 to 3.78 Å", "Y2": "2 Ag at 3.04 Å (74° apart) and 10 Y at 3.36 to 3.78 Å", "Ag": "8 Y (2 at 3.04, 2 at 3.14 and 4 at 3.22 Å) and 4 Ag (2 at 3.62 and 2 at 3.66 Å)"}, "lowest_mixture_of_other_formulas": [{"formula": "YAg", "space_group": "Pm-3m", "share_of_atoms": 0.667, "formation_energy_eV_per_atom": -0.323, "structure_is_from": "the Materials Project"}, {"formula": "Y", "share_of_atoms": 0.333}], "energy_above_that_mixture_meV_per_atom": 32}, "notes_on_the_results": {"notes": ["The crystal lies 38 meV per atom above another structure of this formula, one built by analogy with a form of Y₂Au, in space group Pnma. That structure has a formation energy of −0.221 eV per atom and 27.1 Å³ per atom, and is listed with 12 atoms in its primitive cell. On its own mesh of k-points, that structure's gap is zero in r²SCAN.", "No lower state came from starting with parallel or opposed spins."]}, "run_times": {"relaxation_and_ground_state": ["The learned potential PET-MAD, first guess at the structure, which DFT may not use (6 atoms): 22 s on 4 vCPUs (Intel Xeon).", "r²SCAN single point, 14 runs: from 10 s (6 atoms, 240 k-points, light settings) to 56 s (12 atoms, 120 k-points, spin-polarised, light settings) on 4 vCPUs (Intel Xeon), summing to 7.1 min.", "r²SCAN single point, 2 runs (12 atoms, 120 k-points, spin-polarised, light settings): 7 to 9 s each on 16 vCPUs (AMD EPYC).", "r²SCAN relaxation (6 atoms, 240 k-points, 5 steps): 24 s on 4 vCPUs (Intel Xeon).", "r²SCAN single point with band energies (6 atoms, 288 k-points, bands at 239 k-points): 13 s on 16 vCPUs (Intel Xeon).", "Together these used 39 vCPU-minutes."]}}